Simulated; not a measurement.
{"formula": "Nb2RuIr5", "space_group": "Pbam", "property": "electric field gradients and quadrupole couplings", "method": {"name": "r²SCAN", "program": "dft", "known_error": "These runs use's own PAW data, which differ from the ground state's."}, "notes": ["The gradients are for atoms at rest. Vzz is the tensor's principal value of largest size. A coupling is the size of eQVzz/h, for the isotope's tabulated quadrupole moment Q (Stone, IAEA, INDC(NDS)-0833, 2021). A site's number counts its element's sites in the structure's order.", "Spin–orbit coupling is left out, which can move the gradients at and beside Ir. In our tests it moved some heavy elements' by next to nothing, and Bi's in Bi₂Se₃ by over half."], "caution": "Some of these results are doubtful; see the notes after them.", "values": {"sites": {"Nb": {"Vzz_1e21_V_per_m2": -0.34, "asymmetry": 0.2, "isotope": "93Nb", "quadrupole_coupling_size_MHz": 2.66, "highest_NQR_line_MHz": 0.442}, "Ru": {"Vzz_1e21_V_per_m2": -2.04, "asymmetry": 0.07, "isotope": "101Ru", "quadrupole_coupling_size_MHz": 22.7, "highest_NQR_line_MHz": 6.8}, "Ir1": {"Vzz_1e21_V_per_m2": -3.22, "asymmetry": 0.53, "Vzz_axis": "at 47° to its shortest bond (to Ir)", "isotope": "191Ir", "quadrupole_coupling_size_MHz": 63.6, "highest_NQR_line_MHz": 33.3}, "Ir2": {"Vzz_1e21_V_per_m2": -2.65, "asymmetry": 0.22, "Vzz_axis": "along c", "isotope": "191Ir", "quadrupole_coupling_size_MHz": 52.3, "highest_NQR_line_MHz": 26.3}, "Ir3": {"Vzz_1e21_V_per_m2": -2.95, "asymmetry": 0.19, "Vzz_axis": "at 46° to its shortest bond (to Ir)", "isotope": "191Ir", "quadrupole_coupling_size_MHz": 58.3, "highest_NQR_line_MHz": 29.3}}}, "structure": {"cell": {"a": 5.511, "b": 11.025, "c": 3.886}, "sites": [["Nb", "4g", 0.2448, 0.123, 0], ["Ru", "2b", 0, 0, 0.5], ["Ir", "2d", 0, 0.5, 0.5], ["Ir", "4g", 0.2489, 0.3753, 0], ["Ir", "4h", 0.0028, 0.7501, 0.5]], "relaxed_in": "r²SCAN", "starting_structure": "a calculated one from the Alexandria database"}, "ground_state": {"method": "r²SCAN", "program": "dft", "energy_above_hull_meV_per_atom": 0, "magnetic_order": "none"}, "notes_on_the_results": {"notes": ["At Ir1, a coarser mesh of k-points changes the gradient by 12%.", "At Ir2, a coarser mesh of k-points changes the gradient by 6%.", "At Ir3, a coarser mesh of k-points changes the gradient by 13%.", "By Löwdin's projections in the DFT code, Ir1's d orbitals hold 7.88 electrons, and dxy + dx²−y² − (dxz + dyz)/2 − dz² is +0.02, with z along the axis of Vzz; Ir2's d orbitals hold 7.88 electrons, and dxy + dx²−y² − (dxz + dyz)/2 − dz² is +0.03, with z along the axis of Vzz; Ir3's d orbitals hold 7.88 electrons, and dxy + dx²−y² − (dxz + dyz)/2 − dz² is +0.03, with z along the axis of Vzz. These counts move charge from anions to cations, so they compare only between sites with like neighbours, and to about 0.03 electron. A positive imbalance makes Vzz more positive, but uneven p orbitals, which aren't counted, often outweigh it.", "The gradient at Ir1, Ir2 and Ir3 is less sure than the known error says.", "At Nb and Ru, a coarser mesh of k-points may change the gradient by up to a quarter, or by 0.04 × 10²¹ V/m² where it is small."]}, "run_times": {"this_property": ["r²SCAN single point with electric field gradients (16 atoms, 800 k-points): 2.9 min on 4 vCPUs (Intel Xeon).", "r²SCAN single point with electric field gradients on a coarser k-mesh as a check (16 atoms, 378 k-points): 70 s on 4 vCPUs (Intel Xeon).", "r²SCAN single point (16 atoms, 378 k-points): 19 s on 16 vCPUs (AMD EPYC).", "Together these used 21 vCPU-minutes."]}}